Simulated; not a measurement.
{"formula": "BaSr2SnS4", "space_group": "Imma", "property": "Mössbauer parameters", "of": {"nucleus": "119Sn"}, "method": {"name": "r²SCAN+rVV10", "program": "dft", "known_error": "In our tests its isomer shifts missed 27 measured ones by 0.12 mm/s on average, and its splittings were typically a quarter off, and too large for tin(II)."}, "notes": ["The parameters are for atoms at rest. Velocities are for the γ ray of 23.87 keV. The splitting has the sign of eQVzz, for the excited level's tabulated quadrupole moment Q of −132 mb (Stone, IAEA, INDC(NDS)-0833, 2021).", "The isomer shift is against CaSnO₃ or SnO₂, from the density at the nucleus by a straight line that is fitted to the measured shifts of 27 sites. How well it ranks similar crystals hasn't been tested.", "Spin–orbit coupling is left out, which can move the gradients at and beside Sn. In our tests it moved some heavy elements' by next to nothing, and Bi's in Bi₂Se₃ by over half.", "The remaining notes are on the crystal's structure and ground state.", "The gap in r²SCAN+rVV10 is typically 20 to 30% too narrow, by our tests."], "structure": {"cell": {"a": 8.586, "b": 8.603, "c": 12.142}, "sites": [["Ba", "4c", 0.25, 0.25, 0.25], ["Sr", "4a", 0, 0, 0], ["Sr", "4d", 0.25, 0.25, 0.75], ["Sn", "4b", 0, 0, 0.5], ["S", "8h", 0, 0.0102, 0.7491], ["S", "8i", 0.2484, 0.25, 0.505]], "relaxed_in": "r²SCAN+rVV10", "starting_structure": "a calculated one from the Alexandria database"}, "values": {"sites": {"Sn": {"isomer_shift_mm_per_s": 4.07, "quadrupole_splitting_mm_per_s": 0.06, "Vzz_1e21_V_per_m2": -0.7, "asymmetry": 0.09, "Vzz_axis": "at 16° to its shortest bond (to S)"}}}, "ground_state": {"method": "r²SCAN+rVV10", "program": "dft", "energy_above_hull_meV_per_atom": 86, "magnetic_order": "none"}, "notes_on_the_results": {"notes": ["By Löwdin's projections, Sn's valence shell holds 1.89 s and 1.49 p electrons, of which the p orbital along the axis of Vzz holds 0.50 electrons, and the two across it 0.49 each on average. These counts move charge from anions to cations, so they compare only between sites with like neighbours, and to about 0.03 electron. In our tests an imbalance of under 0.2 electron followed the gradient poorly. In a few test crystals an s electron was worth about +3.6 mm/s of shift, and a p electron −0.4."]}, "run_times": {"this_property": ["r²SCAN+rVV10 single point with electric field gradients (16 atoms, 108 k-points): 11 s on 16 vCPUs (AMD EPYC).", "r²SCAN+rVV10 single point (16 atoms, 108 k-points): 15 s on 16 vCPUs (AMD EPYC).", "Together these used 6.9 vCPU-minutes."]}}